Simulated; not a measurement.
{"formula": "Rb2KPa3S8", "space_group": "R3m", "property": "relaxed structure and formation energy", "method": {"name": "r²SCAN+rVV10", "program": "dft", "known_error": "On compounds of Pa to Cm in our tests, with or without rVV10, it missed over 50 measured formation enthalpies by 0.07 to 0.08 eV per atom and 147 volumes by 2.2% on average. Its competing phases and elements may have used any of our builds. Put on one zero, their energies agreed within 0.13 meV per atom in nine of ten, but about one magnetic run in fifty ended in another state."}, "notes": ["The values with spin–orbit coupling rest on a further run, with no atom moved and the spins started along c. All the others leave it out. With Pa to Cm we haven't tested the coupling's effect on the formation energy against measurement, and it can differ much between functionals and between programs.", "The hull is built from a list of measured and predicted phases of these elements, in the same method. Most of those were relaxed by a learned potential and then loosely by DFT, which in a few left the potential's cell as it was.", "In our tests the cohesive energies of Th to Cm missed by up to 1 eV per atom.", "The states at the Fermi level are averaged over about 0.1 eV.", "A label such as Rb1 counts that element's sites, in the structure's order.", "The formation energy is relative to bcc Rb, bcc K, tetragonal Pa and orthorhombic S₈.", "Our list of phases has no other structure of this formula, so none was compared.", "Few compounds of Pa have been made, so a missing competing phase is likelier than usual.", "A partly filled 5f shell has several states in r²SCAN, and a calculation can end in one that is up to 0.1 eV per atom above the lowest, with another gap and another ranking of the magnetic orders.", "The moments on protactinium are the spins alone, without the orbital moment, which opposes the spin and is usually as large or larger. The real moments on protactinium, and their order, may be quite different, or they may vanish.", "Protactinium has no stable isotope, so this crystal is radioactive.", "r²SCAN+rVV10 can give a metal moments that are too large, or that the real one lacks, and can choose the wrong order."], "caution": "Some of these results are doubtful; see the notes after them.", "values": {"formation_energy_eV_per_atom": -1.736, "energy_above_hull_meV_per_atom": 103, "cohesive_energy_eV_per_atom": 5.15, "band_gap_eV": 0.0, "states_at_fermi_level_per_eV_per_atom": 0.22, "unenhanced_sommerfeld_coefficient_mJ_per_K2_per_mol_of_atoms": 0.52, "density_g_per_cm3": 4.22, "volume_Å3_per_atom": 32.61, "magnetic_order": "ferromagnetic", "kind_of_order_is_decided_in_this_method": false, "net_moment_μB_per_formula_unit": 2.0, "formation_energy_with_spin_orbit_eV_per_atom": -1.744, "band_gap_with_spin_orbit_eV": 0.0, "states_at_fermi_level_with_spin_orbit_per_eV_per_atom": 0.29, "dimensions_of_bonding": 3, "is_polar": true, "nearest_neighbours_Å": {"Pa–S": 2.67, "K–S": 3.06, "Rb–S": 3.14}, "neighbours": {"Rb1": "6 S at 3.28 Å", "Rb2": "4 S (3 at 3.14 and 1 at 3.21 Å) [RbS₄, with angles of 92 and 124°]", "K": "4 S (3 at 3.06 and 1 at 3.27 Å) [KS₄, with angles of 94 and 122°]", "Pa": "6 S at 2.67 to 2.79 Å [PaS₆ octahedron, angles 81 to 98°]", "S1": "3 Pa at 2.77 Å and 1 Rb at 3.21 Å", "S2": "3 Pa at 2.79 Å and 1 K at 3.27 Å", "S3": "2 Pa at 2.67 Å (101° apart) and 2 Rb at 3.14 and 3.28 Å", "S4": "2 Pa at 2.68 Å (100° apart), 1 K at 3.06 Å and 1 Rb at 3.28 Å"}, "lowest_mixture_of_other_formulas": [{"formula": "Rb2Pa2S5", "space_group": "Cmce", "share_of_atoms": 0.429, "formation_energy_eV_per_atom": -1.844, "structure_is_from": "Alexandria"}, {"formula": "KPa2S5", "space_group": "P2_1/c", "share_of_atoms": 0.381, "formation_energy_eV_per_atom": -1.89, "structure_is_by_analogy": true}, {"formula": "Rb3PaS4", "space_group": "P2/c", "share_of_atoms": 0.127, "formation_energy_eV_per_atom": -1.719, "structure_is_by_analogy": true}, {"formula": "K3PaS4", "space_group": "P2/c", "share_of_atoms": 0.064, "formation_energy_eV_per_atom": -1.751, "structure_is_by_analogy": true}], "energy_above_that_mixture_meV_per_atom": 103}, "structure": {"cell": {"a": 8.232, "c": 23.338}, "sites": [["Rb", "3a", 0, 0, 0], ["Rb", "3a", 0, 0, 0.3652], ["K", "3a", 0, 0, 0.6304], ["Pa", "9b", 0.1664, 0.8336, 0.8332], ["S", "3a", 0, 0, 0.2275], ["S", "3a", 0, 0, 0.7704], ["S", "9b", 0.1502, 0.8498, 0.1064], ["S", "9b", 0.182, 0.818, 0.5607]], "relaxed_in": "r²SCAN+rVV10", "before_relaxation": {"source": "a calculated one from the Alexandria database", "space_group": "R3m", "cell": {"a": 8.289, "c": 23.618}, "sites": [["Rb", "3a", 0, 0, 0], ["Rb", "3a", 0, 0, 0.3668], ["K", "3a", 0, 0, 0.6278], ["Pa", "9b", 0.1664, 0.8336, 0.8332], ["S", "3a", 0, 0, 0.2267], ["S", "3a", 0, 0, 0.7716], ["S", "9b", 0.1488, 0.8512, 0.1073], ["S", "9b", 0.1835, 0.8165, 0.5599]]}}, "notes_on_the_results": {"notes": ["DFT reaches this structure both by itself and after a learned potential has taken the relaxation's first steps. No distortion of lower symmetry was looked for, except any that an order of spins or orbitals brings, so the crystal may be unstable against one.", "Through its 6 S, Pa shares edges with 4 Pa. That count leaves out Rb and K.", "The magnetic order is undecided, since an order that lay near or below parallel spins in rougher runs has no final run on this structure.", "A distortion to a lower symmetry strains the crystal by up to 1.7% and shifts atoms by up to 0.05 Å, which is averaged out in the structure that is given.", "Any gap is under 0.05 eV. Its Fermi level lies about 0.3 eV above a gap of about 1.7 eV, with 2 electrons between them for every 14 atoms. r²SCAN puts the filled 5f levels of protactinium too high and the empty ones too low, which can close a gap, and then makes its magnetic order unreliable.", "With spin–orbit coupling any gap is at most 0.05 eV."]}, "run_times": {"relaxation_and_ground_state": ["The learned potential PET-MAD, first guess at the structure, which DFT may not use (14 atoms): 20 s on 4 vCPUs (AMD EPYC).", "r²SCAN+rVV10 single point, 2 runs (14 atoms): 23 s (108 k-points, light settings) and 38 s (25 k-points, spin-polarised) on 4 vCPUs (Intel Xeon).", "r²SCAN+rVV10 single point, 15 runs (spin-polarised): from 14 s (14 atoms, 108 k-points, light settings) to 4.2 min (28 atoms, 54 k-points, light settings) on 16 vCPUs (Intel Xeon), summing to 23 min.", "r²SCAN+rVV10 relaxation, 5 runs (spin-polarised): from 31 s (14 atoms, 108 k-points, 5 steps) to 5.5 min (28 atoms, 50 k-points, 6 steps) on 16 vCPUs (Intel Xeon), summing to 16 min.", "r²SCAN+rVV10 single point (14 atoms, 25 k-points, spin-polarised): 3.0 min on 4 vCPUs (Intel Xeon).", "r²SCAN+rVV10 single point, 2 runs (spin-polarised, light settings): 44 s (14 atoms, 98 k-points) and 88 s (28 atoms, 49 k-points) on 16 vCPUs (Intel Xeon).", "r²SCAN+rVV10 relaxation (14 atoms, 50 k-points, spin-polarised, 5 steps): 2.8 min on 16 vCPUs (Intel Xeon).", "r²SCAN+rVV10 single point with band energies, 2 runs (14 atoms, 196 k-points, spin-polarised): 56 s (bands at 25 k-points) and 1.9 min (bands at 151 k-points) on 16 vCPUs (Intel Xeon).", "r²SCAN+rVV10 single point with density of states (14 atoms, 48 k-points, 384-point k-mesh for the density of states, spin-polarised): 3.1 min on 16 vCPUs (Intel Xeon).", "r²SCAN+rVV10+SOC single point with density of states (14 atoms, 48 k-points, 384-point k-mesh for the density of states): 14 min on 16 vCPUs (Intel Xeon).", "r²SCAN+rVV10+SOC single point with band energies (14 atoms, 48 k-points, bands at 17 k-points): 1.9 min on 16 vCPUs (Intel Xeon).", "Together these used 18 vCPU-hours."]}}